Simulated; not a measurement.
{"material": "amorphous Al₅₇Ca₄₃ oxide", "family": "silicate glasses and oxynitrides", "design": {"base": "Al", "second": "Ca", "second_percent": 43, "third": null, "third_percent": 0, "fourth": null, "fourth_percent": 0, "nitrogen": 0}, "nominal_atomic_percent": {"Al": 24.95, "Ca": 18.82, "O": 56.24}, "method": "One cell of this glass, which learned potentials quenched from the melt and DFT then relaxed. One cell's values scatter about the glass's. Springs kept the hot anions from pairing. So fast a quench leaves more disorder than a real glass has, and the composition may really crystallise or unmix. VASP then calculated the cells in r²SCAN+rVV10 at one k-point, without spin. A cell counts as relaxed if no force is over 0.15 eV/Å. A learned potential proposes how the ions follow a strain or a field, and directions in which it slides are pinned. That can leave one cell's modulus a fifth too high. The moduli are Voigt's averages, an upper bound. Neighbours are counted within 1.32 times the cation's usual distance to its three nearest anions, and their means are over the cations. The mean bond length averages each kind of bond's median. The formation energy is from the elements' crystals and molecules, whose runs had their own cutoff and k-meshes, with no correction. The electrons' responses are plain r²SCAN's. The spectrum is of independent electrons on a finer mesh, with the empty bands raised by HSE06's shift. Tauc's line is fitted where α is 30,000 to 200,000 per cm, and no gap is given where it ends well below the cells' lowest transitions. The index is at 633 nm, from ε∞ in a finite field, with that spectrum's dispersion.", "check_against_measurements": {"summary": "Against measurements on dense films and bulk glasses of oxides and oxynitrides, this method's mean error, and its root-mean-square error in a change, were: density 1% low and 5% (45 cases); Young's modulus 18% low and 21% (29 cases); index 1% high and 3% (34 cases); dielectric constant κ 3% low and 37% (76 cases); Tauc gap 13% low and 23% (31 cases, and 1 with no value). Over amorphous materials of all sorts, they were 1% high and 2% for 50 bond lengths, and 1% high and 13% for 53 coordination numbers. No formation energy or thermal conductivity was compared.", "properties": {"density": {"bar": "met", "least_change_taken_as_resolved": "12%"}, "Young's modulus": {"bar": "missed, with an error in a change of 21% (23% among films), against a bar of 11% and 64% for predicting no change", "least_change_taken_as_resolved": "26%"}, "refractive index": {"bar": "missed, with an error in a change of 4.1% among films, against a bar of 3.5% and 19% for predicting no change", "least_change_taken_as_resolved": "7%"}, "dielectric constant κ": {"bar": "missed, with an error in a change of 37% (45% among films), against a bar of 15% and 90% for predicting no change", "least_change_taken_as_resolved": "57%"}, "Tauc gap": {"bar": "missed, with an error in a change of 23%, against a bar of 9% and 39% for predicting no change", "least_change_taken_as_resolved": "26%"}, "mean bond length": {"bar": "missed, with an error in a change of 2.7% among films, against a bar of 2% and 22% for predicting no change", "least_change_taken_as_resolved": "4%"}, "mean coordination number": {"bar": "missed, with an error in a change of 13% (15% among films), against a bar of 10% and 69% for predicting no change", "least_change_taken_as_resolved": "17%"}}}, "atoms_in_the_cell": {"Al": 26, "Ca": 19, "O": 58}, "density_g_per_cm3": 3.057, "youngs_modulus_gpa": 102.584, "mean_coordination": 5.178, "mean_bond_length_angstrom": 2.107, "formation_energy_ev_per_atom": -3.272, "static_dielectric_constant": 10.298, "refractive_index": 1.721, "tauc_gap_ev": 5.538, "bulk_modulus_gpa": 88.608, "shear_modulus_gpa": 39.243, "electronic_dielectric_constant": 2.903, "hse06_gap_between_levels_at_gamma_ev": 5.109, "failures": [], "structure_from_the_learned_potential": {"cubic_cell_side_angstrom": 10.926, "positions_angstrom": {"Al": [[1.274, 9.356, 9.039], [10.816, 1.481, 9.993], [10.099, 5.588, 6.144], [5.625, 4.965, 3.476], [0.074, 0.375, 3.992], [10.488, 2.321, 2.213], [5.184, 2.121, 10.476], [3.975, 4.041, 5.972], [9.14, 9.417, 8.945], [5.22, 7.617, 1.99], [4.477, 7.163, 5.174], [3.947, 9.202, 7.271], [7.947, 0.79, 3.866], [9.36, 4.518, 0.236], [2.503, 1.255, 9.273], [4.005, 4.471, 1.356], [5.547, 1.83, 2.423], [8.187, 7.76, 0.616], [8.801, 9.085, 3.117], [4.154, 6.137, 8.358], [8.989, 3.314, 8.885], [7.545, 6.663, 5.241], [3.128, 7.307, 10.659], [1.329, 6.739, 4.064], [2.117, 3.434, 3.636], [6.268, 3.674, 7.902]], "Ca": [[2.434, 0.581, 5.827], [6.312, 5.55, 10.609], [1.633, 4.466, 9.198], [6.593, 7.856, 8.112], [1.829, 6.934, 6.985], [9.392, 5.705, 3.145], [9.874, 6.455, 9.008], [2.343, 1.278, 1.456], [0.488, 3.048, 6.262], [0.629, 9.096, 1.545], [4.989, 9.75, 10.678], [8.405, 0.7, 0.702], [6.413, 9.578, 5.044], [1.089, 5.257, 1.474], [3.49, 9.616, 3.39], [5.338, 0.946, 7.245], [9.117, 0.812, 7.171], [9.892, 8.685, 6.013], [7.646, 3.242, 5.24]], "O": [[4.998, 3.529, 2.71], [9.256, 8.888, 1.435], [8.662, 6.502, 6.62], [10.049, 9.782, 4.092], [2.732, 7.546, 4.737], [7.552, 0.755, 5.566], [7.943, 3.155, 7.492], [5.148, 8.04, 3.69], [0.136, 6.874, 5.384], [8.373, 4.826, 9.592], [6.191, 1.352, 0.776], [10.837, 1.153, 0.916], [5.199, 9.762, 8.357], [9.337, 0.09, 9.624], [1.105, 0.135, 9.406], [5.499, 3.23, 6.354], [1.844, 8.626, 10.53], [9.513, 1.233, 3.21], [10.405, 2.38, 8.323], [1.486, 10.562, 3.148], [8.47, 6.034, 0.975], [4.285, 10.113, 5.767], [10.861, 5.192, 10.511], [4.524, 5.373, 4.824], [9.202, 2.695, 10.561], [7.197, 5.257, 4.209], [4.248, 0.712, 2.72], [1.475, 5.016, 3.871], [5.941, 2.29, 8.935], [9.74, 4.236, 5.141], [8.296, 9.543, 7.408], [3.831, 8.397, 1.235], [2.603, 3.504, 1.946], [6.208, 7.497, 5.89], [2.529, 6.536, 9.086], [0.167, 5.165, 7.499], [3.827, 0.935, 10.423], [2.237, 9.292, 7.572], [3.127, 1.44, 7.679], [0.15, 0.798, 5.733], [7.471, 10.228, 3.113], [4.806, 7.235, 9.787], [10.676, 8.627, 8.453], [4.109, 7.426, 7.019], [8.314, 8.09, 9.799], [6.546, 8.18, 0.999], [5.283, 5.841, 1.965], [9.986, 3.945, 1.861], [0.492, 7.149, 2.59], [7.019, 2.115, 3.314], [2.798, 2.956, 5.189], [0.868, 2.196, 3.402], [5.789, 5.31, 8.341], [3.255, 4.865, 7.329], [1.526, 2.452, 10.128], [4.834, 3.778, 10.907], [8.395, 7.706, 4.116], [3.011, 5.778, 0.635]]}}, "structure_relaxed_by_dft": {"cubic_cell_side_angstrom": 10.911, "positions_angstrom": {"Al": [[1.265, 9.346, 9.023], [10.801, 1.483, 9.981], [10.087, 5.568, 6.14], [5.61, 4.958, 3.469], [0.078, 0.382, 3.991], [10.479, 2.315, 2.208], [5.179, 2.116, 10.454], [3.966, 4.037, 5.963], [9.12, 9.393, 8.925], [5.213, 7.607, 1.986], [4.468, 7.153, 5.171], [3.948, 9.192, 7.262], [7.932, 0.794, 3.861], [9.339, 4.515, 0.242], [2.498, 1.259, 9.25], [3.991, 4.464, 1.352], [5.537, 1.834, 2.42], [8.176, 7.745, 0.62], [8.785, 9.073, 3.112], [4.144, 6.137, 8.348], [8.982, 3.303, 8.871], [7.527, 6.649, 5.24], [3.121, 7.311, 10.647], [1.329, 6.727, 4.06], [2.119, 3.42, 3.622], [6.266, 3.677, 7.891]], "Ca": [[2.43, 0.566, 5.811], [6.295, 5.547, 10.596], [1.635, 4.473, 9.203], [6.58, 7.842, 8.103], [1.823, 6.93, 6.98], [9.384, 5.684, 3.154], [9.847, 6.441, 8.982], [2.341, 1.265, 1.444], [0.512, 3.037, 6.26], [0.631, 9.085, 1.554], [4.995, 9.737, 10.657], [8.392, 0.692, 0.695], [6.426, 9.559, 5.054], [1.084, 5.26, 1.471], [3.498, 9.611, 3.39], [5.34, 0.953, 7.211], [9.115, 0.803, 7.158], [9.881, 8.668, 5.993], [7.643, 3.24, 5.234]], "O": [[4.975, 3.525, 2.705], [9.244, 8.876, 1.432], [8.651, 6.485, 6.611], [10.032, 9.777, 4.085], [2.725, 7.54, 4.738], [7.543, 0.763, 5.565], [7.939, 3.157, 7.478], [5.144, 8.024, 3.686], [0.135, 6.853, 5.378], [8.349, 4.808, 9.587], [6.184, 1.355, 0.775], [10.828, 1.134, 0.919], [5.203, 9.758, 8.344], [9.311, 0.082, 9.604], [1.099, 0.14, 9.382], [5.494, 3.233, 6.344], [1.831, 8.623, 10.519], [9.498, 1.238, 3.211], [10.392, 2.365, 8.309], [1.49, 10.537, 3.162], [8.449, 6.02, 0.989], [4.293, 10.095, 5.754], [10.837, 5.205, 10.497], [4.514, 5.365, 4.818], [9.212, 2.686, 10.544], [7.184, 5.252, 4.199], [4.232, 0.72, 2.71], [1.482, 5.006, 3.86], [5.937, 2.283, 8.913], [9.735, 4.219, 5.128], [8.279, 9.51, 7.384], [3.826, 8.391, 1.23], [2.584, 3.492, 1.925], [6.195, 7.486, 5.889], [2.52, 6.538, 9.077], [0.166, 5.15, 7.5], [3.822, 0.93, 10.401], [2.238, 9.287, 7.562], [3.121, 1.451, 7.655], [0.15, 0.793, 5.736], [7.453, 10.215, 3.114], [4.797, 7.239, 9.77], [10.66, 8.61, 8.43], [4.099, 7.418, 7.01], [8.304, 8.063, 9.785], [6.538, 8.174, 1.0], [5.272, 5.833, 1.956], [9.977, 3.939, 1.858], [0.478, 7.139, 2.594], [7.004, 2.124, 3.312], [2.802, 2.946, 5.175], [0.871, 2.177, 3.405], [5.78, 5.312, 8.332], [3.245, 4.861, 7.322], [1.525, 2.452, 10.114], [4.822, 3.771, 10.885], [8.383, 7.699, 4.122], [3.003, 5.778, 0.639]]}}, "run_times": ["melt and quench on the learned potential PET-MAD-S 1.6 (with VASP's single points, to correct its pressure), 6 runs (96 to 103 atoms): 3,314 to 5,915 s each on 4 vCPUs (AMD EPYC, Intel Xeon).", "r²SCAN+rVV10 relaxation in VASP, 6 runs (96 to 103 atoms): 323 to 555 s each on 16 vCPUs (AMD EPYC, Intel Xeon).", "r²SCAN response to a field in VASP, 4 runs (96 to 103 atoms): 1,334 to 1,666 s each on 16 vCPUs (AMD EPYC, Intel Xeon).", "r²SCAN+rVV10 force constants in VASP, 4 runs (96 to 103 atoms): 508 to 750 s each on 16 vCPUs (AMD EPYC).", "r²SCAN+rVV10 elastic constants in VASP, 6 runs (96 to 103 atoms): 757 to 1,427 s each on 16 vCPUs (AMD EPYC, Intel Xeon).", "HSE06 levels in VASP, 4 runs (96 to 103 atoms): 96 to 240 s each on 16 vCPUs (AMD EPYC, Intel Xeon).", "r²SCAN optical spectrum in VASP, 4 runs (96 to 103 atoms): 452 to 889 s each on 16 vCPUs (AMD EPYC, Intel Xeon)."]}